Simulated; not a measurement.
{"formula": "Na2BeSiO4", "space_group": "P2_1/c", "property": "point defect", "of": {"defect": "Mg on Na's site", "site": ["Na", "4e", 0.0015, 0.2097, 0.1102]}, "method": {"name": "HSE06 supercell at one k-point, with the atoms held where r²SCAN left them after a search in PBEsol, and corrected for its size", "program": "VASP 6.6.1, with our DFT code for the band gap and the permittivities, and pydefect 0.10.1 for the correction"}, "notes": ["Charges from +1 to −1 were calculated, in a supercell of 128 atoms whose images lie 12.1 Å apart. There, at one mean-value k-point, away from Γ, VASP relaxed twelve defect structures with PBEsol, and then, with r²SCAN, the best at each charge that the defect held. A relaxation stops, often at its first step in the second functional, once it is predicted to gain under 4 meV more in the first or 8 meV in the second, and that gain is counted. One that runs out of steps may have up to 50 meV left. The size correction (after Kumagai and Oba) uses a static permittivity of 4.8 to 7.7 by axis. Of two sites it is on the one that is lowest at a charge of +1, by 0.45 eV in PBEsol. Its other charges were started only there, and on another site its levels may differ.", "Only the nearest neighbours are listed, so longer bonds may be left out.", "The remaining notes are on the crystal's structure and ground state.", "The gap in r²SCAN is typically 20 to 30% too narrow, by our tests."], "caution": "Some of these results are doubtful; see the notes after them.", "values": {"host_band_gap_eV": 6.53, "stable_charges": [1, 0], "further_charges_may_be_stable": true, "transition_levels": [{"charges": "+1/0", "above_valence_band_eV": null, "below_conduction_band_eV": null}]}, "structure": {"cell": {"a": 7.023, "b": 4.938, "c": 9.896, "beta": 90.03}, "sites": [["Na", "4e", 0.0015, 0.2097, 0.1102], ["Na", "4e", 0.2642, 0.6837, 0.1397], ["Be", "4e", 0.499, 0.6582, 0.412], ["Si", "4e", 0.278, 0.156, 0.3419], ["O", "4e", 0.0605, 0.2354, 0.3756], ["O", "4e", 0.3143, 0.6635, 0.8787], ["O", "4e", 0.3174, 0.207, 0.1807], ["O", "4e", 0.4385, 0.168, 0.9254]], "relaxed_in": "r²SCAN", "starting_structure": "a calculated one from the Materials Project"}, "ground_state": {"method": "r²SCAN", "program": "our DFT code", "energy_above_hull_meV_per_atom": 0, "magnetic_order": "none"}, "notes_on_the_results": {"notes": ["VASP then ran HSE06 on two of the defect's structures and on the perfect cell, with the atoms held. Those are the states that were stable in r²SCAN or might become so, and the hybrid hasn't tested any other charge. The valence-band top is the perfect cell's highest level, moved by r²SCAN's step from its k-point to the true top, and the gap of 6.5 eV is HSE06's by our DFT code.", "As the Fermi level rises through the gap, the defect's charge goes from +1 to 0. (+1/0) isn't settled: at a charge of 0, the study in r²SCAN, with self-interaction taken out, traps its electron, and the hybrid binds it less than that study does, and by under 0.6 eV if at all, on a structure from that study. It isn't known whether the defect can turn negative.", "Counting from the valence-band top, the study from r²SCAN's energies, in the same gap, has (+1/0) at 5.99 eV. That study's energy at a charge of 0 isn't plain r²SCAN's, whose self-interaction tends to spread a carrier. The trapped electron's energy is taken from its orbital, as calculated in the same structure without that carrier. Not all of that study's levels are settled.", "At a charge of +1, it has 6 O at 2.09 to 2.47 Å, where Na had 6 O at 2.31 to 2.66 Å.", "With self-interaction taken out, the study in r²SCAN traps an electron 0.53 eV from the conduction-band bottom, at a charge of 0. Methods can differ by half an eV or more on such a carrier, even on one structure.", "At a charge of −1 the extra electrons spread widely from each of the search's usual starting structures that settled in PBEsol, whose conduction band lies too low. So four distorted starting structures were relaxed again at a k-point where that band lies 0.75 eV higher. The lowest structure that kept those electrons localised was relaxed in r²SCAN at the usual k-point, and kept them there too.", "These further numbers aren't settled. A state at a charge of 0 isn't counted, since a carrier is bound less than in r²SCAN with its self-interaction taken out. If it is counted, then by HSE06's own states, at +1 and 0, (+1/0) lies 0.03 eV inside the conduction band.", "No starting structure put a second electron into the first one's distortion, so a state with two may lie lower than any here, which would deepen its level or add one.", "HSE06 often makes so wide a gap too narrow, by a few tenths of an eV or, in the widest, by over 2 eV, so levels may lie further from one edge or both than is given, and one just inside the true gap may be missed."], "on_the_method": {"known_error": "Twenty donors' levels were 0.13 eV from measured ones on average, but the eight deeper than 0.1 eV were 0.3 off and the worst 1.2."}}, "run_times": {"this_property": ["Our DFT code, r²SCAN single point (32 atoms, 32 k-points): 15 s on 4 vCPUs (Intel Xeon 6975P-C).", "Our DFT code, HSE06 single point with band energies (32 atoms, 18 k-points, bands at 1 k-point): 2.2 min on 16 vCPUs (Intel Xeon).", "Our DFT code, r²SCAN single point with band energies (32 atoms, 72 k-points, bands at 4 k-points): 41 s on 4 vCPUs (Intel Xeon Platinum 8488C).", "Our DFT code, r²SCAN DFPT Γ-point phonons, permittivity and Born charges with their ground state (32 atoms, 32 k-points, further k-points of its own for the field's response): 40 s on 16 vCPUs (AMD EPYC).", "pydefect, finite-size charge corrections, 16 runs: 2 to 3 s each on 4 vCPUs (AMD EPYC), summing to 34 s.", "Its runs, timed or not, include those on the perfect crystal, and the semilocal search for the defect's structures."]}}